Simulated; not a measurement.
{"formula": "ScAgAl2", "space_group": "Pnma", "property": "relaxed structure and formation energy", "method": {"name": "r²SCAN", "program": "dft", "known_error": "On alloys and other crystals with few anions or none in our tests, it missed measured formation enthalpies by 0.05 eV per atom and volumes by 1.5% on average. Its competing phases and elements may have used any of our builds. Put on one zero, their energies agreed within 0.13 meV per atom in nine of ten, but about one magnetic run in fifty ended in another state."}, "notes": ["A learned potential took the relaxation's first steps, and DFT finished it. No distortion of lower symmetry was looked for, except any that an order of spins or orbitals brings, so the crystal may be unstable against one.", "The hull is built from a list of measured and predicted phases of these elements, in the same method. Most of those were relaxed by a learned potential and then loosely by DFT, which in a few left the potential's cell as it was.", "In our tests the cohesive energies of 22 transition metals missed by 0.4 eV per atom on average, and a compound carries its elements' errors in proportion.", "The states at the Fermi level are averaged over about 0.1 eV.", "A label such as Al1 counts that element's sites, in the structure's order.", "The formation energy is relative to hcp Sc (ferromagnetic in r²SCAN, unlike the real metal; the moments lower that metal by about 40 meV per Sc atom), fcc Ag and fcc Al.", "Our list of phases has no other structure of this formula, so none was compared."], "values": {"formation_energy_eV_per_atom": -0.384, "energy_above_hull_meV_per_atom": 20, "cohesive_energy_eV_per_atom": 3.9, "band_gap_eV": 0.0, "states_at_fermi_level_per_eV_per_atom": 0.13, "unenhanced_sommerfeld_coefficient_mJ_per_K2_per_mol_of_atoms": 0.3, "density_g_per_cm3": 4.79, "volume_Å3_per_atom": 17.93, "magnetic_order": "none", "dimensions_of_bonding": 3, "is_polar": false, "nearest_neighbours_Å": {"Ag–Al": 2.58, "Al–Al": 2.65, "Sc–Al": 2.91}, "neighbours": {"Sc": "8 Al at 2.91 to 3.18 Å, 5 Ag (1 at 3.09, 2 at 3.17 and 2 at 3.36 Å) and 2 Sc at 3.64 Å [1 more Al at 3.58 Å]", "Ag": "5 Al at 2.58 to 2.76 Å, 2 Ag at 2.92 Å and 5 Sc (1 at 3.09, 2 at 3.17 and 2 at 3.36 Å) [cuboctahedron]", "Al1": "2 Ag at 2.58 and 2.61 Å, 3 Al (2 at 2.65 and 1 at 2.70 Å) and 4 Sc (2 at 2.91 and 2 at 3.00 Å)", "Al2": "3 Al (2 at 2.65 and 1 at 2.70 Å), 3 Ag (1 at 2.67 and 2 at 2.76 Å) and 4 Sc (1 at 2.95, 2 at 3.02 and 1 at 3.18 Å)"}, "lowest_mixture_of_other_formulas": [{"formula": "ScAl3", "space_group": "Pm-3m", "share_of_atoms": 0.5, "formation_energy_eV_per_atom": -0.481, "structure_is_from": "the Materials Project"}, {"formula": "ScAg2Al", "space_group": "Fm-3m", "share_of_atoms": 0.5, "formation_energy_eV_per_atom": -0.327, "structure_is_from": "the Materials Project"}], "energy_above_that_mixture_meV_per_atom": 20}, "structure": {"cell": {"a": 6.662, "b": 4.278, "c": 10.069}, "sites": [["Sc", "4c", 0.2247, 0.25, 0.1766], ["Ag", "4c", 0.4476, 0.25, 0.9072], ["Al", "4c", 0.071, 0.25, 0.8361], ["Al", "4c", 0.299, 0.25, 0.4657]], "relaxed_in": "r²SCAN", "before_relaxation": {"source": "a calculated one from the Alexandria database", "space_group": "Pnma", "cell": {"a": 6.707, "b": 4.292, "c": 10.137}, "sites": [["Sc", "4c", 0.2249, 0.25, 0.1777], ["Ag", "4c", 0.4469, 0.25, 0.9072], ["Al", "4c", 0.0693, 0.25, 0.8358], ["Al", "4c", 0.3002, 0.25, 0.4661]]}}, "notes_on_the_results": {"notes": ["The relaxed crystal is itself among the listed phases, one from Alexandria.", "No lower state came from starting with parallel spins.", "It has no gap, as the valence and conduction bands overlap, by at least 0.22 eV."]}, "run_times": {"relaxation_and_ground_state": ["The learned potential PET-MAD, first guess at the structure, which DFT may not use (16 atoms): 11 s on 4 vCPUs (AMD EPYC).", "r²SCAN single point, 2 runs (16 atoms): 12 s (120 k-points, light settings) and 15 s (36 k-points, spin-polarised) on 4 vCPUs (AMD EPYC).", "r²SCAN single point, 3 runs (16 atoms): from 7 s (120 k-points, spin-polarised, light settings) to 12 s (324 k-points) on 16 vCPUs (AMD EPYC), summing to 26 s.", "r²SCAN relaxation, 2 runs (16 atoms): 9 s (60 k-points, 6 steps) and 11 s (126 k-points, 3 steps) on 16 vCPUs (AMD EPYC).", "r²SCAN single point with band energies, 4 runs (16 atoms, 168 k-points): from 8 s (bands at 15 k-points) to 23 s (bands at 464 k-points) on 16 vCPUs (AMD EPYC), summing to 55 s.", "Together these used 29 vCPU-minutes."]}}